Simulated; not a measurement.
{"formula": "Y4ScSe5", "space_group": "I4/mmm", "property": "Bader charges", "method": {"name": "r²SCAN, with Bader's analysis of the density", "program": "our DFT code", "known_error": "In our tests on over 100 crystals, our DFT code's and VASP's mean charges of an element differed by 0.01 e in the median, and by about 0.3 e at most, in perchlorates, where our DFT code's match a calculation with all the electrons."}, "notes": ["Sites are numbered by element in the order of the structure's list, and are given only where an element's atoms differ by 0.05 e or more.", "A Bader charge is not an oxidation state: in a salt it's usually smaller, and in an alloy it also counts how the atoms share the space.", "Our own script averages the atoms' charges, and gives any maximum of the density on a bond between two like atoms of a non-metal or metalloid to those atoms.", "Electrons between the atoms, as in an electride, count as an atom's unless the density has a maximum there."], "values": {"mean_charges_e": {"Y": 1.68, "Sc": 1.57, "Se": -1.66}, "charges_of_unlike_sites_e": {"Se1": -1.58, "Se2": -1.68, "Se3": -1.67}, "mean_basin_volumes_Å3": {"Y": 16.0, "Sc": 12.5, "Se": 31.2}}, "structure": {"cell": {"a": 4.037, "c": 28.541}, "sites": [["Y", "4e", 0, 0, 0.1966], ["Y", "4e", 0, 0, 0.3998], ["Sc", "2a", 0, 0, 0], ["Se", "2b", 0, 0, 0.5], ["Se", "4e", 0, 0, 0.0959], ["Se", "4e", 0, 0, 0.2987]], "relaxed_in": "r²SCAN", "starting_structure": "a calculated one from the Alexandria database"}, "ground_state": {"method": "r²SCAN", "program": "our DFT code", "energy_above_hull_meV_per_atom": 24, "magnetic_order": "none"}, "run_times": {"this_property": ["Our DFT code, r²SCAN single point with Bader charges (10 atoms, 400 k-points): 26 s on 4 vCPUs (Intel Xeon)."]}}